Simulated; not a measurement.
{"formula": "MnSnF4", "space_group": "P-1", "property": "electric field gradients and quadrupole couplings", "method": {"name": "r²SCAN+U (U = 1.7 eV on Mn)", "program": "dft", "known_error": "In our tests on 74 crystals, none a known magnet or with a U, 83 quadrupole couplings lay typically 10% from the measured ones, but small ones can be far off, and in four salts with nearly degenerate d orbitals Fe's Mössbauer splittings were mostly 1.6 to 3 times too large."}, "notes": ["The gradients are for atoms at rest. Vzz is the tensor's principal value of largest size. A coupling is the size of eQVzz/h, for the isotope's tabulated quadrupole moment Q (Stone, IAEA, INDC(NDS)-0833, 2021). A site's number counts its element's sites in the structure's order.", "Spin–orbit coupling is left out, which can move the gradients at and beside Sn. In our tests it moved some heavy elements' by next to nothing, and Bi's in Bi₂Se₃ by over half.", "The gradients are those of the magnetic state, whose order, uneven filling of the orbitals or slight distortion can give a site a gradient or an asymmetry that the structure's symmetry forbids. Where it makes a site's atoms differ, the largest is given. An NQR line leaves out the hyperfine field of that order, which would split it.", "The remaining notes are on the crystal's structure and ground state.", "In our tests on five chlorides and bromides, the gap in r²SCAN with a U was up to 1.5 eV too narrow. We have tested no fluoride, whose gap may be several eV too narrow.", "r²SCAN+U can choose the wrong magnetic order, or give one to a crystal that really has none."], "caution": "Some of these results are doubtful; see the notes after them.", "structure": {"cell": {"a": 5.192, "b": 5.552, "c": 6.847, "alpha": 71.22, "beta": 70.49, "gamma": 89.35}, "sites": [["Mn", "1a", 0, 0, 0], ["Mn", "1e", 0.5, 0.5, 0], ["Sn", "2i", 0.2253, 0.7336, 0.5615], ["F", "2i", 0.0246, 0.9883, 0.3095], ["F", "2i", 0.173, 0.4597, 0.3108], ["F", "2i", 0.2303, 0.3664, 0.8691], ["F", "2i", 0.3569, 0.8411, 0.8656]], "relaxed_in": "r²SCAN+U (U = 1.7 eV on Mn)", "starting_structure": "a calculated one from the Alexandria database"}, "values": {"sites": {"Mn1": {"Vzz_1e21_V_per_m2": 3.34, "asymmetry": 0.75, "Vzz_axis": "at 70° to its shortest bond (to F)", "isotope": "55Mn", "quadrupole_coupling_size_MHz": 26.7, "highest_NQR_line_MHz": 7.35}, "Mn2": {"Vzz_1e21_V_per_m2": -4.23, "asymmetry": 0.48, "Vzz_axis": "at 18° to its shortest bond (to F)", "isotope": "55Mn", "quadrupole_coupling_size_MHz": 33.8, "highest_NQR_line_MHz": 9.74}, "Sn": {"Vzz_1e21_V_per_m2": -19.1, "asymmetry": 0.33}, "F1": {"Vzz_1e21_V_per_m2": -6.39, "asymmetry": 0.43}, "F2": {"Vzz_1e21_V_per_m2": 7.35, "asymmetry": 0.77}, "F3": {"Vzz_1e21_V_per_m2": -5.36, "asymmetry": 0.26}, "F4": {"Vzz_1e21_V_per_m2": 4.1, "asymmetry": 0.8}}}, "ground_state": {"method": "r²SCAN+U", "program": "dft", "energy_above_hull_meV_per_atom": 16, "magnetic_order": "antiferromagnetic"}, "notes_on_the_results": {"notes": ["By Löwdin's projections, Mn1's d orbitals hold 5.18 electrons, and dxy + dx²−y² − (dxz + dyz)/2 − dz² is +0.02, with z along the axis of Vzz; Mn2's d orbitals hold 5.18 electrons, and dxy + dx²−y² − (dxz + dyz)/2 − dz² is −0.02, with z along the axis of Vzz. These counts move charge from anions to cations, so they compare only between sites with like neighbours, and to about 0.03 electron. A positive imbalance makes Vzz more positive, but uneven p orbitals, which aren't counted, often outweigh it.", "Where the asymmetry is near 1, Vzz's sign and axis say little."]}, "run_times": {"this_property": ["r²SCAN+U single point with electric field gradients (24 atoms, 147 k-points, spin-polarised): 58 s on 16 vCPUs (AMD EPYC).", "r²SCAN+U single point (24 atoms, 147 k-points, spin-polarised): 85 s on 16 vCPUs (AMD EPYC).", "Together these used 38 vCPU-minutes."]}}